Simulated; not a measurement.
{"series": "Exchange of Cl in SiMe3Cl with a co-reactant, in the gas", "what_changes": "the co-reactant", "about": "These values are gathered from the members' own records, and the series may have further members that aren't given here. A pair of members is compared in the methods that have both. The methods disagree on it if two put it in opposite orders, each by more than any stated margin, and it's otherwise too close to tell if one is within that margin. Signs are counted likewise. A percentage is null where the mean size is within the margin. Agreement between methods doesn't show that they're right.", "quantities": [{"quantity": "the reaction's enthalpy at 298 K, in kJ/mol", "methods_and_checks": ["Single points, in Gaussian bases, on PBE0-D3(BJ) structures, with shared vibrational and spin–orbit terms. CCSD(T) is in a triple-zeta basis, with MP2's correction to quadruple zeta. A member may never have been made. The check that follows covers only the members that are marked as within it. On 30 measured exchange enthalpies (nearly all the mean, per ligand, of replacing all of a centre's halides, methyls or hydrides with HF or water), ωB97M-V is off by a mean of 5 kJ/mol (11%), and passes the marks that were set beforehand."], "members": [{"member": "HF, which leaves F on the centre and gives H–Cl", "note": "It's within the check.", "ωB97M-V": -39.3, "PBE0-D3(BJ)": -31.4, "r²SCAN-D4": -41.3, "ωB97M(2)": -39.0, "CCSD(T)": -40.6}, {"member": "NH3, which leaves NH2 on the centre and gives H–Cl", "note": "It's within the check.", "ωB97M-V": 57.0, "PBE0-D3(BJ)": 60.1, "r²SCAN-D4": 59.3, "ωB97M(2)": 56.4, "CCSD(T)": 54.3}, {"member": "H2O, which leaves OH on the centre and gives H–Cl", "note": "It's within the check.", "ωB97M-V": 11.2, "PBE0-D3(BJ)": 16.9, "r²SCAN-D4": 10.8, "ωB97M(2)": 10.5, "CCSD(T)": 8.5}], "agreement": {"margin": 4.0, "all methods": {"on_each_member's_sign": {"agree": 3, "disagree": 0}, "on_each_pair's_order": {"agree": 3, "disagree": 0}}, "PBE0-D3(BJ) against ωB97M-V": {"on_each_member's_sign": {"agree": 3, "disagree": 0}, "on_each_pair's_order": {"agree": 3, "disagree": 0}, "mean_difference": 5.57, "mean_absolute_difference_as_percent_of_the_mean_size": 15.5, "mean_absolute_difference_in_changes_between_members_as_percent_of_their_mean_size": 5.0}, "r²SCAN-D4 against ωB97M-V": {"on_each_member's_sign": {"agree": 3, "disagree": 0}, "on_each_pair's_order": {"agree": 3, "disagree": 0}, "mean_difference": -0.0333, "mean_absolute_difference_as_percent_of_the_mean_size": 4.4, "mean_absolute_difference_in_changes_between_members_as_percent_of_their_mean_size": 4.5}, "ωB97M(2) against ωB97M-V": {"on_each_member's_sign": {"agree": 3, "disagree": 0}, "on_each_pair's_order": {"agree": 3, "disagree": 0}, "mean_difference": -0.333, "mean_absolute_difference_as_percent_of_the_mean_size": 1.5, "mean_absolute_difference_in_changes_between_members_as_percent_of_their_mean_size": 1.0}, "CCSD(T) against ωB97M-V": {"on_each_member's_sign": {"agree": 3, "disagree": 0}, "on_each_pair's_order": {"agree": 3, "disagree": 0}, "mean_difference": -2.23, "mean_absolute_difference_as_percent_of_the_mean_size": 6.2, "mean_absolute_difference_in_changes_between_members_as_percent_of_their_mean_size": 1.5}}}, {"quantity": "the saddle point's enthalpy over the separate reactants at 298 K, in kJ/mol", "methods_and_checks": ["Single points, in Gaussian bases, on PBE0-D3(BJ) structures, with shared vibrational and spin–orbit terms. CCSD(T) is in a triple-zeta basis, with MP2's correction to quadruple zeta. A member may never have been made. The check that follows covers only the members that are marked as within it. A check on 9 measured activation energies (of β-hydride elimination from alkyls of B, Al and Ga, and of the decay of SiH4, Si2H6 and GeH4) missed its marks, as only 5 gave a saddle in PBE0. With ωB97M-V added for such saddles, 9 of the same cases give one, and ωB97M-V is off by a mean of 10 kJ/mol (6.3%), and most on Si2H6, whose saddle lies under its products. Its changes between like molecules are 83% off, and too few are clear for a verdict. Any complex of the two reactants isn't calculated here. Where a Lewis acid meets a base such as NH3 or H2O, the barrier from their complex can be higher by 100 kJ/mol or more."], "members": [{"member": "HF, which leaves F on the centre and gives H–Cl", "ωB97M-V": 105.4, "PBE0-D3(BJ)": 105.5, "r²SCAN-D4": 96.0, "ωB97M(2)": 114.5, "CCSD(T)": 119.2}, {"member": "H2O, which leaves OH on the centre and gives H–Cl", "ωB97M-V": 100.1, "PBE0-D3(BJ)": 100.5, "r²SCAN-D4": 96.9, "ωB97M(2)": 106.2, "CCSD(T)": 108.2}], "agreement": {"margin": 4.0, "all methods": {"on_each_member's_sign": {"agree": 2, "disagree": 0}, "on_each_pair's_order": {"agree": 0, "disagree": 0, "too_close_to_tell": 1}}, "PBE0-D3(BJ) against ωB97M-V": {"on_each_member's_sign": {"agree": 2, "disagree": 0}, "on_each_pair's_order": {"agree": 1, "disagree": 0}, "mean_difference": 0.25, "mean_absolute_difference_as_percent_of_the_mean_size": 0.2, "mean_absolute_difference_in_changes_between_members_as_percent_of_their_mean_size": 5.7}, "r²SCAN-D4 against ωB97M-V": {"on_each_member's_sign": {"agree": 2, "disagree": 0}, "on_each_pair's_order": {"agree": 0, "disagree": 0, "too_close_to_tell": 1}, "mean_difference": -6.3, "mean_absolute_difference_as_percent_of_the_mean_size": 6.1, "mean_absolute_difference_in_changes_between_members_as_percent_of_their_mean_size": 117.0}, "ωB97M(2) against ωB97M-V": {"on_each_member's_sign": {"agree": 2, "disagree": 0}, "on_each_pair's_order": {"agree": 1, "disagree": 0}, "mean_difference": 7.6, "mean_absolute_difference_as_percent_of_the_mean_size": 7.4, "mean_absolute_difference_in_changes_between_members_as_percent_of_their_mean_size": 56.6}, "CCSD(T) against ωB97M-V": {"on_each_member's_sign": {"agree": 2, "disagree": 0}, "on_each_pair's_order": {"agree": 1, "disagree": 0}, "mean_difference": 11.0, "mean_absolute_difference_as_percent_of_the_mean_size": 10.7, "mean_absolute_difference_in_changes_between_members_as_percent_of_their_mean_size": 107.5}}}]}